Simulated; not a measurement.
{"material": "amorphous Al₇₃La₂₇ oxynitride with 47% N", "nominal_atomic_percent": {"Al": 32.96, "La": 12.19, "N": 25.78, "O": 29.07}, "how_its_cells_were_made": "The learned potential PET-MAD-S 1.6 cooled 6 melts of about 103 atoms (starting temperature 3400 to 3900 K) at 74 to 87 K/ps, with its pressure corrected to DFT's, to 45% of their starting temperature, and then to 300 K in a few ps. VASP, in r²SCAN+rVV10 without spin, then relaxed each glass's atoms and volume at 0 K. Springs kept the hot anions from pairing. So fast a quench leaves more disorder than a real glass has, and the composition may really crystallise or unmix.", "cell": "Number 2 of 6. One cell's values scatter about the glass's.", "atoms_in_the_cell": {"Al": 34, "La": 13, "N": 27, "O": 30}, "structure": {"method": "A learned potential's quench, last relaxed in r²SCAN+rVV10 by our DFT code.", "cubic_cell_side_angstrom": 11.124, "positions_angstrom": {"Al": [[0.71, 10.92, 0.27], [6.22, 2.79, 10.55], [6.39, 5.21, 1.26], [0.16, 2.21, 4.33], [7.22, 1.09, 1.7], [6.78, 0.17, 6.17], [6.14, 7.93, 11.02], [6.55, 5.3, 6.5], [3.08, 3.44, 4.87], [0.85, 5.08, 3.46], [10.85, 10.21, 4.94], [0.77, 10.49, 7.23], [10.74, 10.65, 2.44], [7.84, 3.7, 8.12], [2.19, 11.09, 9.18], [8.99, 9.77, 7.99], [4.6, 2.87, 2.06], [5.24, 10.82, 3.33], [4.69, 7.71, 2.21], [9.43, 1.43, 6.52], [7.48, 6.24, 3.34], [9.42, 8.94, 11.11], [0.18, 8.19, 8.75], [4.13, 5.6, 3.84], [7.38, 9.12, 2.31], [9.96, 7.68, 2.96], [2.36, 1.11, 2.92], [5.09, 2.59, 7.48], [3.84, 5.2, 7.13], [8.69, 0.85, 3.76], [9.34, 3.67, 2.11], [1.38, 5.58, 8.96], [6.41, 6.31, 9.06], [4.16, 4.29, 9.9]], "La": [[6.13, 8.41, 5.56], [6.84, 3.23, 4.37], [3.95, 10.44, 0.78], [6.23, 10.61, 9.01], [3.57, 11.12, 5.92], [1.25, 3.03, 7.58], [3.48, 8.05, 8.94], [9.41, 5.77, 10.56], [9.33, 1.59, 10.26], [1.94, 7.59, 5.41], [1.44, 7.5, 1.2], [9.86, 5.94, 6.59], [1.38, 3.3, 0.56]], "N": [[1.38, 9.56, 8.64], [11.0, 9.12, 3.43], [5.46, 0.83, 7.3], [5.57, 9.32, 2.39], [1.98, 2.01, 4.43], [5.66, 10.55, 4.98], [6.54, 3.52, 6.81], [10.11, 10.56, 0.65], [4.53, 3.71, 3.68], [5.67, 6.22, 2.71], [10.46, 0.6, 3.93], [4.78, 5.58, 8.71], [8.17, 7.92, 3.43], [2.34, 4.22, 9.78], [7.99, 1.28, 5.37], [10.15, 10.77, 6.76], [10.16, 7.48, 1.02], [9.59, 8.46, 9.3], [4.34, 7.97, 0.37], [10.86, 4.94, 8.46], [2.3, 5.12, 4.62], [3.54, 3.39, 6.73], [8.36, 2.2, 2.53], [7.38, 9.7, 7.04], [5.25, 3.86, 0.59], [8.05, 4.98, 2.11], [7.74, 5.69, 7.94]], "O": [[3.88, 8.73, 6.6], [7.85, 10.81, 2.63], [10.66, 2.63, 5.93], [1.43, 5.24, 1.79], [0.05, 7.7, 6.99], [3.46, 10.93, 3.25], [4.93, 5.91, 5.81], [7.55, 5.56, 5.04], [7.56, 8.89, 0.49], [10.14, 3.6, 0.5], [5.61, 1.29, 2.44], [10.84, 3.61, 3.25], [2.38, 6.16, 7.52], [1.9, 9.66, 0.32], [10.86, 6.38, 3.94], [6.04, 8.09, 9.24], [6.83, 1.21, 11.11], [1.37, 10.01, 5.64], [1.19, 7.09, 9.85], [1.14, 1.03, 10.21], [1.88, 0.78, 7.62], [8.51, 11.01, 9.19], [9.06, 2.39, 7.98], [3.34, 7.3, 3.31], [3.16, 2.01, 1.58], [4.98, 2.76, 9.3], [6.8, 6.23, 10.88], [7.67, 3.51, 9.89], [3.83, 10.65, 9.59], [1.05, 0.55, 1.87]]}}, "density": {"method": "The volume that VASP's r²SCAN+rVV10 gave after the learned potential's quench.", "known_error": "It was 4% from the measured density (root mean square) in 45 oxide glasses and dense films.", "g_per_cm3": 4.32}, "thermal_conductivity": {"method": "Calculated by the harmonic theory of Allen and Feldman, in r²SCAN+rVV10 without spin, by our plane-wave PAW DFT code. That relaxed the cell's atoms again at its volume, to 0.003 eV/Å, and found its force constants by perturbation theory, at 500 eV and Γ. They were interpolated to 4×4×4 wavevectors, with the long-ranged forces of the Born charges. A mode's diffusivity sums its couplings to the others by the heat flux, and we gave that sum's delta function a Gaussian's standard deviation of 1.3 meV, which is four spacings of the lower half of the modes. The modes have Bose–Einstein statistics, and the structure is frozen at every temperature. Anharmonicity, the long free paths of sound waves, any electrons' heat and a film's interfaces are left out.", "known_error": "It usually reads low, and it failed its check on films. For about 55 bulk oxide glasses at room temperature, it gave a median 0.8 of the measured value, and 0.65 to 1.1 for eight in ten. About a quarter of those were measured as diffusivities, which we multiplied by our own heat capacities. For 19 oxide and nitride films the median was 0.8 too, but that range was 0.5 to 1.6, and it predicted the changes between one laboratory's films no better than assuming none. In–Zn and In–Ga–Zn oxides read 0.45 to 0.75, and no oxide of Hf or Zr could be checked. Other temperatures are nearly unchecked, and the cold values can be much lower still, as Si₃N₄'s was at 100 K.", "at_300_k_w_per_m_k": 0.91, "along_x_y_and_z_at_300_k_w_per_m_k": [0.885, 0.878, 0.968], "by_temperature_w_per_m_k": {"100 K": 0.376, "150 K": 0.572, "200 K": 0.721, "250 K": 0.831, "300 K": 0.91, "400 K": 1.01, "500 K": 1.07, "600 K": 1.1}}, "dielectric_response": {"method": "Perturbation theory in r²SCAN+rVV10 by our DFT code, on a shifted 2×2×2 mesh, with the ions' part from the harmonic modes at Γ. One soft mode can dominate that part in a cell.", "known_error": "These weren't themselves checked against measurements. In 356 oxide cells both constants were a median 2% above those of a method in VASP, whose static constant erred by about 25% against measured oxides. That one was 1.6 to 1.8 times too high for five of nine films with much La or Zr, and only 0.4 to 0.6 of the four highest measured constants, those of Nb₂O₅, SrTa₂O₆, LaLuO₃ and a bismuth borate.", "electronic_dielectric_constant": 4.2, "static_dielectric_constant": 16.7, "mean_born_charges_e": {"Al": 2.55, "La": 3.99, "N": -2.59, "O": -2.28}}, "run_times": ["r²SCAN+rVV10 relaxation, perturbation theory with a field and Allen–Feldman sums in our DFT code (104 atoms): 414 s on 16 vCPUs (AMD EPYC)."]}